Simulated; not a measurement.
{"formula": "LiYF4", "space_group": "I4_1/a", "property": "Seebeck coefficient against doping and temperature", "of": {"carriers": "electrons"}, "method": {"name": "Boltzmann equation at a constant relaxation time, on HSE06's bands with spin–orbit coupling", "program": "The DFT code and BoltzTraP2 26.3.1", "known_error": "In our only tests with gaps over 1 eV in r²SCAN, on three oxides and TiCoSb, whose gaps reach 2.2 eV, it fell short of all 14 measured coefficients, typically by a third. Our tests had bands that were fitted to HSE06's levels at fewer k-points."}, "notes": ["Each mass is that of one parabolic band with as many electrons and the same conductivity or Seebeck coefficient.", "The values without an axis are for grains of all orientations side by side.", "While one sign of carrier conducts, the coefficient depends on how the relaxation time changes with energy, and not on its length. The second set of values has scattering in proportion to the density of states, which in doped crystals missed measurements by more, nearly always falling short, and sometimes had the wrong sign.", "Doping only moves the Fermi level in the static crystal's bands, which is crude at 10²¹ per cm³. Phonon drag and polarons are left out, and whether the crystal can be so doped or so heated isn't calculated.", "The remaining notes are on the crystal's structure and ground state.", "The gap of a halide in r²SCAN is typically 25 to 35% too narrow, by our tests."], "caution": "Some of these results are doubtful; see the notes after them.", "values": {"net_doping_per_cm3": [1e+18, 1e+19, 1e+20, 1e+21], "seebeck_coefficient_microvolt_per_K": {"300 K": [-435, -244, -95, -54], "600 K": [-626, -430, -248, -125], "900 K": [-759, -561, -367, -200]}, "seebeck_coefficient_with_scattering_by_density_of_states_microvolt_per_K": {"300 K": [-389, -200, -58, 54], "600 K": [-562, -365, -181, -33], "900 K": [-678, -480, -285, -110]}, "seebeck_coefficient_by_axis_microvolt_per_K": {"a": {"300 K": [-436, -244, -95, -53], "600 K": [-628, -431, -250, -127], "900 K": [-761, -563, -369, -202]}, "c": {"300 K": [-433, -241, -94, -54], "600 K": [-623, -427, -245, -121], "900 K": [-754, -556, -362, -194]}}, "conductivity_over_relaxation_time_1e18_per_ohm_m_s": {"300 K": [0.043, 0.42, 3.3, 7.9], "600 K": [0.012, 0.12, 1.0, 5.0], "900 K": [0.0045, 0.044, 0.43, 3.1]}, "conductivity_over_relaxation_time_by_axis_1e18_per_ohm_m_s": {"a": {"300 K": [0.045, 0.44, 3.5, 8.4], "600 K": [0.013, 0.13, 1.1, 5.3], "900 K": [0.0047, 0.047, 0.45, 3.4]}, "c": {"300 K": [0.039, 0.38, 3.0, 7.1], "600 K": [0.011, 0.11, 0.91, 4.3], "900 K": [0.0039, 0.039, 0.37, 2.7]}}, "fermi_level_above_the_conduction_band_bottom_eV": {"300 K": [-0.07, 0.0, 0.09, 0.19], "600 K": [-0.25, -0.13, -0.01, 0.12], "900 K": [-0.5, -0.32, -0.14, 0.04]}, "conductivity_mass_in_electron_masses": {"300 K": [0.66, 0.67, 0.84, 3.5], "600 K": [2.3, 2.3, 2.7, 5.7], "900 K": [6.3, 6.3, 6.6, 9.0]}, "seebeck_mass_in_electron_masses": {"300 K": [0.64, 0.64, 0.73, 1.8], "600 K": [1.4, 1.4, 1.6, 2.4], "900 K": [2.6, 2.6, 2.7, 3.2]}, "highest_power_factor_over_relaxation_time_1e10_W_per_m_K2_s": {"300 K": 3.3, "600 K": 7.9, "900 K": 13}, "doping_at_that_power_factor_per_cm3": {"300 K": 4e+19, "600 K": 5e+20, "900 K": 1e+21}, "seebeck_coefficient_at_that_power_factor_microvolt_per_K": {"300 K": -137, "600 K": -150, "900 K": -200}, "gap_of_these_bands_eV": 10.33}, "structure": {"origin_choice": 2, "cell": {"a": 5.158, "c": 10.73}, "sites": [["Li", "4a", 0, 0.25, 0.125], ["Y", "4b", 0, 0.25, 0.625], ["F", "16f", 0.1638, 0.0305, 0.794]], "relaxed_in": "r²SCAN", "starting_structure": "a measured one from the Crystallography Open Database"}, "ground_state": {"method": "r²SCAN", "program": "dft", "energy_above_hull_meV_per_atom": 0, "magnetic_order": "none"}, "notes_on_the_results": {"notes": ["HSE06's levels were calculated at every k-point. A rough fit to them, from r²SCAN's bands, served only to choose the first of those k-points.", "The bands have a gap of 10.33 eV, against a gap of 8.93 eV in r²SCAN with spin–orbit coupling.", "Within 0.3 eV of their bottom, the conduction bands have minima at Γ (one valley), at a point near k = (0.44, 0.2, 0) (4 valleys, 0.22 eV higher) and at a point near k = (0.13, 0.07, 0.08) (one valley, 0.28 eV higher). Here k is in the reciprocal axes of the conventional cell. Valleys with a barrier of under 15 meV between them count as one. Where two bands cross, the interpolation can make the crossing look like a valley.", "The sums count the calculated bands' states within 1.2 eV of the band edges, with BoltzTraP2's limit on the Fermi function's argument (fd._FD_XMAX) set to 60. For the second set, our script finds the mean squared velocity at each energy in bins of 0.005 meV, on up to eight randomly shifted k-meshes.", "BoltzTraP2 interpolated the bands from 87 k-points that symmetry leaves distinct, and misses further points near the edges by about 2 meV. As a check, the sums were repeated with those further points in the interpolation, with other random shifts. That changes the given tables of Seebeck coefficients and conductivities by 1% or less, with a coefficient's size taken as at least 86 μV/K and at most 500.", "The highest power factor is sought among the dopings of 10¹⁷ to 10²¹ per cm³ that give the coefficient the carriers' own sign, and leave the Fermi level within 0.5 eV of the gap. At 900 K it is still rising at one of those limits.", "The remaining notes are on the crystal's structure and ground state.", "Learned potentials relaxed some other structures of this formula and put them higher, and DFT didn't calculate them, so one may still be lower."]}, "run_times": {"this_property": ["r²SCAN+SOC single point with band energies, 5 runs (12 atoms, 75 k-points): from 5 s (bands at 11 k-points) to 12 s (bands at 66 k-points) on 16 vCPUs (AMD EPYC), summing to 39 s.", "r²SCAN+SOC single point with band energies (12 atoms, 75 k-points, bands at 3 k-points): 11 s on 4 vCPUs (AMD EPYC).", "Gaussian-process model of a hybrid's correction to the bands, 5 runs: 1 to 3 s each on 4 vCPUs (Intel Xeon), summing to 10 s.", "HSE06+SOC single point with band energies, 4 runs (12 atoms, 32 k-points, light settings): from 42 s (bands at 6 k-points) to 63 s (bands at 18 k-points) on 16 vCPUs (AMD EPYC), summing to 3.6 min.", "HSE06+SOC single point with band energies, 3 runs (12 atoms, 32 k-points, light settings): from 68 s (bands at 12 k-points) to 8.8 min (bands at 99 k-points) on 16 vCPUs (Intel Xeon), summing to 12 min.", "BoltzTraP2, band interpolation and Boltzmann transport, 2 runs (12 atoms, 17 bands): 60 s (87 irreducible k-points) and 64 s (123 irreducible k-points) on 4 vCPUs (AMD EPYC).", "BoltzTraP2, band interpolation and search for valleys (12 atoms, 17 bands, 87 irreducible k-points): 5 s on 4 vCPUs (AMD EPYC).", "Together these used 4.5 vCPU-hours."]}}